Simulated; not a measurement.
{"material": "amorphous SiO₂/largely crystalline HfO₂ with an oxide layer of Bi, at 3.6×10¹⁴ cations/cm²", "family": "thinner and thicker dipole layers between amorphous silica and largely crystalline hafnia", "design": {"dopant": "Bi", "codopant": null, "share": 50, "cations": 4}, "added_cations_1e14_per_cm2": {"Bi": 3.63}, "method": "Learned potentials made this structure. NEP89 quenched the two films, and PET-MAD relaxed them, and then, with every mass set to 25 u, melted the middle of the stack at 5000 K, held it at 3200 K for 4.5 ps, cooled it to 1400 K in 9 ps and then to 100 K, and relaxed it. r²SCAN at 500 eV (PAW, Γ point, dipole correction) then relaxed it for up to 12 steps, towards 0.12 eV/Å. Atoms tagged 0 stayed where the potentials put them, and those tagged 2 moved as one body. The undoped stacks' and crystalline oxides' values were calculated beforehand in the DFT code, with the same PAW files. A threshold shift is the vacuum step of a blank, which is the same stack with a layer of HfO₂, less this stack's. The blank's layer has as many cations as this one. What HSE06 adds to the blank is taken from a blank with eight. No cell was tested for whether bonds still join the silica to the hafnia.", "check_against_measurements": "At this dose the method failed its check. With La, Al and Y, mean shifts from the blank were 0.165 V off, where predicting no shift gives 0.166, though the three came out in the measured order. From the stack with no layer, which wasn't the check's zero, they were 0.05 V off. The measured values were interpolated or scaled from other doses, and the other elements and quantities are unchecked at this one. No measured shift was compared for Bi.", "limits": "There is no silicon channel, gate metal or fixed charge, and the layer was put at the interface by hand. The potentials have no explicit long-range electrostatics. PET-MAD's energies favour large dipoles more than r²SCAN's do, so it probably exaggerates differences between layers. The slab's free faces can set its gap. The melt's height is fixed by an assumed volume for each oxide, which the added thickness mostly repeats.", "note": "This is one small glass. Its step scatters from glass to glass by 0.6 to 1.2 V, depending on the layer, so only the mean of many is a prediction. A state's shares are as the DFT code divides it among the atoms, and another division would give other shares.", "zero_of_the_shifts": "The blank only adds HfO₂ to HfO₂, which should shift nothing, yet its vacuum step lies 0.21 ± 0.05 V from that of the stack with no layer, for an unknown cause. So the zero of these shifts is unsure by about that much, and those from the blank were mostly more negative than the measured ones.", "threshold_shift_of_all_cells_V": {"mean": -0.483, "standard_error": 0.069, "cells": 128, "mean_from_the_stack_with_no_layer": -0.269}, "r2SCAN": {"vacuum_step_hafnia_less_silica_eV": -2.226, "slab_gap_eV": 3.807, "highest_filled_state_shares": {"O": 0.92, "Si": 0.02, "Hf": 0.04, "Bi": 0.03}, "lowest_empty_state_shares": {"O": 0.41, "Si": 0.01, "Hf": 0.09, "Bi": 0.49}, "threshold_shift_V": 0.655, "largest_force_left_eV_per_angstrom": 0.064, "dopants": {"Bi": {"effective_coordination_number": 3.6, "oxygen_bond_angstrom": 2.167, "share_of_its_oxygens_on_Si": 0.43, "share_of_its_oxygens_on_Hf": 0.71}}, "Si_O_Si_bridges": 44, "oxygens_on_one_Si": 8, "O_O_bonds": 0}, "structure_from_the_learned_potentials": {"cell_angstrom": [10.5, 10.5, 28.0], "elements": "O O O O O Si Si O O O O O O O Si O O Si O O O Si Si Si Si O O Si O O O Si O Si O O O O O O O Si O O O Si O Si O O Si Si O O Si O Si O O Si Si O O O Si O Si O O Si O Si Hf Hf Hf Hf Hf O O O O Hf O O Hf O Hf Hf Hf O O O O Hf O Hf O O O O O O O O O O O O O O O Hf Hf O Hf O Hf O O O Hf O Hf O O O O Hf O Hf O Hf Hf Hf O O O O O O O O O Hf O Bi O O O Bi O Bi Bi O", "tags": "1110111100111110000111101000101100000110110110000100000100101100011000012121212121222121221112221112222122112112122122121111221111112122122122111111111111", "positions_angstrom": [[2.911, 8.886, 12.887], [2.463, 7.853, 10.465], [2.254, 4.785, 9.97], [6.349, 4.383, 5.695], [6.94, 9.187, 8.878], [3.234, 7.677, 11.864], [2.166, 3.742, 11.198], [4.814, 7.468, 11.616], [3.03, 7.819, 6.047], [0.044, 4.913, 8.425], [0.036, 0.477, 9.562], [0.82, 4.782, 16.865], [7.876, 0.631, 10.492], [8.018, 2.816, 12.026], [2.921, 10.353, 13.576], [4.617, 9.996, 6.216], [5.6, 1.878, 5.701], [1.66, 4.864, 8.482], [2.139, 3.711, 7.449], [2.675, 6.389, 12.627], [7.085, 8.65, 11.397], [7.968, 2.284, 10.518], [2.475, 9.023, 9.347], [7.954, 4.515, 5.959], [6.355, 7.182, 11.139], [3.749, 8.804, 8.396], [10.024, 2.492, 7.381], [2.183, 3.877, 5.828], [6.708, 2.926, 9.71], [4.959, 3.397, 7.774], [0.453, 0.665, 12.083], [1.719, 5.43, 13.476], [3.728, 3.622, 5.398], [8.817, 10.15, 6.095], [9.662, 0.844, 5.363], [1.021, 2.878, 5.233], [1.15, 9.013, 8.394], [5.502, 1.884, 12.899], [6.415, 6.774, 9.536], [2.187, 6.271, 7.886], [1.244, 4.272, 12.423], [4.27, 2.006, 11.859], [5.723, 0.973, 8.174], [9.254, 8.813, 9.968], [2.412, 10.407, 10.181], [6.803, 7.678, 8.246], [1.872, 5.429, 5.42], [10.202, 9.527, 8.878], [5.679, 7.827, 7.077], [3.157, 0.939, 12.385], [5.149, 3.364, 6.147], [10.038, 2.383, 5.753], [9.385, 9.998, 7.596], [8.171, 4.303, 7.574], [5.798, 0.552, 6.592], [4.507, 1.832, 10.24], [9.48, 3.697, 8.323], [8.848, 3.365, 5.213], [1.582, 2.416, 10.508], [4.233, 8.568, 6.882], [7.781, 9.533, 10.218], [9.211, 2.998, 9.745], [7.244, 10.468, 6.212], [8.555, 5.945, 5.442], [9.135, 7.288, 6.162], [3.632, 3.515, 11.856], [5.408, 2.33, 8.972], [8.223, 7.359, 7.521], [0.26, 7.228, 6.34], [1.817, 6.752, 6.375], [8.934, 8.699, 5.36], [1.154, 0.867, 10.639], [0.976, 1.364, 22.351], [4.736, 4.837, 18.703], [3.571, 3.115, 21.266], [10.421, 8.474, 18.686], [8.819, 6.614, 21.243], [6.742, 1.044, 18.039], [2.455, 4.863, 20.97], [9.025, 10.103, 19.117], [7.7, 4.865, 20.958], [2.451, 3.182, 16.156], [4.942, 3.119, 22.74], [7.384, 10.109, 22.776], [6.236, 1.363, 22.362], [6.174, 3.436, 18.465], [3.572, 6.616, 21.263], [7.687, 2.83, 17.366], [8.817, 10.114, 21.242], [2.128, 3.112, 22.787], [0.347, 6.045, 14.119], [6.789, 8.644, 18.075], [7.05, 6.037, 11.992], [6.236, 4.864, 22.36], [10.186, 3.114, 22.718], [0.981, 4.862, 22.353], [9.199, 8.41, 17.047], [1.041, 10.018, 18.389], [8.428, 4.31, 14.219], [4.981, 1.371, 20.781], [4.982, 8.365, 20.779], [7.385, 6.614, 22.774], [2.127, 6.615, 22.78], [3.51, 2.609, 14.591], [7.701, 8.364, 20.955], [10.228, 1.368, 20.761], [6.709, 10.089, 15.577], [1.384, 2.296, 17.675], [10.229, 8.368, 20.763], [9.268, 3.144, 18.995], [3.494, 4.772, 17.113], [6.238, 8.362, 22.358], [7.714, 6.855, 17.342], [7.384, 3.116, 22.776], [0.98, 8.365, 22.35], [3.715, 6.658, 19.147], [3.57, 10.118, 21.262], [4.94, 10.118, 22.734], [2.523, 4.999, 14.821], [2.126, 10.115, 22.784], [7.91, 10.094, 17.217], [8.724, 4.885, 17.013], [4.855, 1.489, 18.628], [6.72, 2.657, 15.677], [10.187, 6.616, 22.717], [4.94, 6.616, 22.739], [3.732, 3.087, 19.24], [4.892, 8.234, 18.56], [8.992, 6.575, 19.091], [9.988, 4.624, 15.2], [0.972, 6.75, 18.446], [10.22, 5.026, 18.579], [8.818, 3.115, 21.243], [0.042, 1.253, 18.569], [2.453, 1.367, 20.968], [10.229, 4.863, 20.765], [4.212, 10.327, 14.562], [2.456, 8.368, 20.97], [4.979, 4.869, 20.78], [4.149, 10.099, 19.029], [10.184, 10.12, 22.716], [7.7, 1.364, 20.965], [6.095, 6.256, 18.289], [5.114, 1.606, 14.995], [4.36, 8.009, 16.626], [5.61, 8.4, 14.857], [9.154, 1.288, 17.003], [4.096, 1.837, 16.84], [1.624, 0.126, 14.516], [10.361, 1.072, 14.013], [0.557, 2.925, 14.94], [6.762, 4.184, 13.038], [2.368, 6.502, 16.585], [7.081, 7.023, 15.544]]}, "structure_after_r2SCAN": {"cell_angstrom": [10.5, 10.5, 28.0], "elements": "O O O O O Si Si O O O O O O O Si O O Si O O O Si Si Si Si O O Si O O O Si O Si O O O O O O O Si O O O Si O Si O O Si Si O O Si O Si O O Si Si O O O Si O Si O O Si O Si Hf Hf Hf Hf Hf O O O O Hf O O Hf O Hf Hf Hf O O O O Hf O Hf O O O O O O O O O O O O O O O Hf Hf O Hf O Hf O O O Hf O Hf O O O O Hf O Hf O Hf Hf Hf O O O O O O O O O Hf O Bi O O O Bi O Bi Bi O", "tags": "1110111100111110000111101000101100000110110110000100000100101100011000012121212121222121221112221112222122112112122122121111221111112122122122111111111111", "positions_angstrom": [[3.004, 8.859, 12.844], [2.477, 7.825, 10.455], [2.261, 4.754, 9.967], [6.349, 4.383, 5.695], [6.927, 9.178, 8.894], [3.291, 7.643, 11.828], [2.172, 3.727, 11.206], [4.858, 7.404, 11.572], [3.03, 7.819, 6.047], [0.044, 4.913, 8.425], [0.042, 0.469, 9.578], [1.023, 4.632, 16.87], [7.88, 0.609, 10.498], [8.092, 2.777, 12.026], [3.042, 10.31, 13.548], [4.617, 9.996, 6.216], [5.6, 1.878, 5.701], [1.66, 4.864, 8.482], [2.139, 3.711, 7.449], [2.756, 6.373, 12.639], [7.112, 8.614, 11.405], [7.988, 2.26, 10.513], [2.475, 9.006, 9.343], [7.954, 4.515, 5.959], [6.406, 7.138, 11.124], [3.749, 8.804, 8.396], [10.024, 2.492, 7.381], [2.183, 3.877, 5.828], [6.715, 2.904, 9.732], [4.959, 3.397, 7.774], [0.527, 0.55, 12.104], [1.814, 5.412, 13.478], [3.728, 3.622, 5.398], [8.817, 10.15, 6.095], [9.662, 0.844, 5.363], [1.021, 2.878, 5.233], [1.15, 9.013, 8.394], [5.585, 1.89, 12.841], [6.459, 6.744, 9.524], [2.187, 6.271, 7.886], [1.255, 4.298, 12.425], [4.31, 2.018, 11.847], [5.723, 0.973, 8.174], [9.258, 8.799, 9.962], [2.435, 10.389, 10.175], [6.803, 7.678, 8.246], [1.872, 5.429, 5.42], [10.202, 9.527, 8.878], [5.679, 7.827, 7.077], [3.242, 0.915, 12.379], [5.149, 3.364, 6.147], [10.038, 2.383, 5.753], [9.385, 9.998, 7.596], [8.171, 4.303, 7.574], [5.798, 0.552, 6.592], [4.492, 1.866, 10.224], [9.48, 3.697, 8.323], [8.848, 3.365, 5.213], [1.572, 2.387, 10.568], [4.233, 8.568, 6.882], [7.787, 9.513, 10.223], [9.22, 2.984, 9.737], [7.244, 10.468, 6.212], [8.555, 5.945, 5.442], [9.135, 7.288, 6.162], [3.633, 3.508, 11.884], [5.416, 2.335, 8.966], [8.223, 7.359, 7.521], [0.26, 7.228, 6.34], [1.817, 6.752, 6.375], [8.934, 8.699, 5.36], [1.176, 0.829, 10.649], [1.167, 1.251, 22.304], [4.921, 4.72, 18.652], [3.762, 3.001, 21.219], [10.566, 8.354, 18.632], [9.01, 6.501, 21.196], [6.94, 0.942, 18.01], [2.645, 4.75, 20.924], [9.186, 9.982, 19.069], [7.89, 4.752, 20.911], [2.62, 3.05, 16.118], [5.133, 3.005, 22.692], [7.575, 9.995, 22.729], [6.427, 1.249, 22.315], [6.357, 3.334, 18.394], [3.763, 6.503, 21.216], [7.869, 2.706, 17.313], [9.008, 10.001, 21.195], [2.319, 2.998, 22.74], [0.501, 6.051, 14.219], [6.952, 8.541, 18.029], [7.107, 6.006, 11.991], [6.427, 4.751, 22.312], [10.377, 3.0, 22.671], [1.171, 4.748, 22.306], [9.344, 8.291, 16.988], [1.199, 9.882, 18.353], [8.631, 4.278, 14.169], [5.172, 1.257, 20.734], [5.172, 8.251, 20.732], [7.576, 6.501, 22.727], [2.318, 6.501, 22.733], [3.681, 2.512, 14.565], [7.891, 8.25, 20.908], [10.419, 1.254, 20.714], [6.837, 9.99, 15.539], [1.56, 2.135, 17.627], [10.42, 8.255, 20.716], [9.441, 3.018, 18.95], [3.704, 4.638, 17.044], [6.429, 8.248, 22.311], [7.87, 6.743, 17.291], [7.575, 3.002, 22.729], [1.171, 8.252, 22.304], [3.876, 6.535, 19.09], [3.76, 10.004, 21.215], [5.131, 10.004, 22.687], [2.64, 4.886, 14.78], [2.316, 10.002, 22.736], [8.063, 9.976, 17.158], [8.91, 4.786, 16.972], [5.041, 1.376, 18.575], [6.927, 2.544, 15.614], [10.378, 6.502, 22.67], [5.131, 6.502, 22.692], [3.916, 2.975, 19.192], [5.061, 8.118, 18.511], [9.152, 6.467, 19.052], [10.172, 4.53, 15.184], [1.118, 6.63, 18.41], [10.381, 4.911, 18.545], [9.008, 3.002, 21.196], [0.206, 1.12, 18.516], [2.644, 1.253, 20.921], [10.42, 4.749, 20.718], [4.373, 10.252, 14.489], [2.646, 8.255, 20.923], [5.17, 4.756, 20.733], [4.336, 9.99, 18.993], [10.375, 10.007, 22.669], [7.891, 1.25, 20.918], [6.258, 6.168, 18.262], [5.298, 1.507, 14.923], [4.526, 7.935, 16.581], [5.734, 8.3, 14.8], [9.335, 1.151, 16.937], [4.307, 1.714, 16.787], [1.777, 0.076, 14.53], [10.478, 0.965, 14.037], [0.712, 2.817, 14.921], [6.905, 4.158, 13.061], [2.527, 6.35, 16.564], [7.194, 6.916, 15.515]]}, "run_times": ["melt and quench of 2 cells with the learned potential PET-MAD, 64 runs (154 atoms): 1,754 to 5,091 s each on 4 vCPUs (AMD EPYC, Intel Xeon).", "r²SCAN relaxation, 128 runs (154 atoms): 95 to 1,143 s each on 16 vCPUs (AMD EPYC, Intel Xeon).", "HSE06 single point, 4 runs (154 atoms): 344 to 1,081 s each on 16 vCPUs (AMD EPYC, Intel Xeon)."]}